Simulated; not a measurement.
{"formula": "BP", "space_group": "F-43m", "property": "a dopant's or impurity's charge states, levels and formation energy", "of": {"defect": "Na on B's site"}, "series": ["Guests on B's site in BP (F-43m)", "Na on B's site in different crystals"], "results": {"r²SCAN": {"method": {"name": "r²SCAN supercell at one k-point, searched from several starting structures in PBEsol, corrected for its size, and set against HSE06's band edges, with the energies of the states that are stable or nearly so from a larger supercell of 128 atoms at four k-points", "program": "VASP 6.6.1 for the supercells and the alignment of the band edges, and our DFT code for the host's permittivities, gap in HSE06 and competing phases, with our own scripts for the search, the relaxations and the size correction", "known_error": "As it's run here, against 16 measured levels of s and p elements on a site (12 in Si or Ge), this method was 0.09 eV off on average, or 7% of the gap (34% at worst), where guessing mid-gap is 31% off. That passed our mark. It gave no value for 2 more. The tests of the method as it's run here weren't blind: the calculation, and our rules for which values count, were refined after results on those cases had been seen, though nothing was fitted to them. Formation energies were checked only for 8 interstitial 3d metals in Si, and were 0.43 eV (16%) from measured ones on average, and mostly too low.", "formation_energies": "They are VASP's, all lowered by 0.01 eV, which is our DFT code's difference from it on single points at a charge of 0, each with its own elements. That is because VASP's PAW files here are lighter."}, "values": {"host_band_gap_in_HSE06_eV": 1.96, "stable_charges": null, "transition_levels": [{"charges": "+2/+1", "above_valence_band_eV": 0.09, "below_conduction_band_eV": 1.88}, {"charges": "+1/0", "above_valence_band_eV": null, "below_conduction_band_eV": null}, {"charges": "0/-1", "above_valence_band_eV": null, "below_conduction_band_eV": null}, {"charges": "-1/-2", "above_valence_band_eV": 1.62, "below_conduction_band_eV": 0.34}], "formation_energy_with_fermi_level_at_valence_band_top_eV": {"+2": 6.08, "+1": 6.17, "0": null, "-1": 8.01, "-2": 9.64}, "formation_energy_with_fermi_level_in_mid_gap_eV": null, "growth_for_these_energies": {"favours_the_defect": "most", "chemical_potentials_from_elements_at_0_K_eV": {"Na": -0.43, "B": -0.37}, "in_equilibrium_with": ["solid NaP from the Materials Project"]}, "unpaired_electrons": {"+2": 0, "+1": 1, "0": 0, "-1": 1, "-2": 0}}, "bader_charges": {"method": "Bader's partition of r²SCAN's density in our DFT code, on VASP's structures and spins, in units of e. They are usually much smaller than formal charges.", "by_the_cell's_charge": {"+2": {"guest": 0.78, "atom_that_it_replaces": 0.68, "nearest_neighbours": [{"element": "B", "count": 3, "mean_charge": 0.63, "in_the_perfect_crystal": 0.68}, {"element": "P", "count": 4, "mean_charge": -0.86, "in_the_perfect_crystal": -0.68}]}, "+1": {"guest": 0.78, "atom_that_it_replaces": 0.68, "nearest_neighbours": [{"element": "B", "count": 2, "mean_charge": 0.64, "in_the_perfect_crystal": 0.68}, {"element": "P", "count": 4, "mean_charge": -0.84, "in_the_perfect_crystal": -0.68}]}, "0": {"guest": 0.78, "atom_that_it_replaces": 0.68, "nearest_neighbours": [{"element": "B", "count": 4, "mean_charge": 0.62, "in_the_perfect_crystal": 0.68}, {"element": "P", "count": 4, "mean_charge": -0.82, "in_the_perfect_crystal": -0.68}]}, "−1": {"guest": 0.78, "atom_that_it_replaces": 0.68, "nearest_neighbours": [{"element": "B", "count": 2, "mean_charge": 0.61, "in_the_perfect_crystal": 0.68}, {"element": "P", "count": 4, "mean_charge": -0.82, "in_the_perfect_crystal": -0.68}]}, "−2": {"guest": 0.77, "atom_that_it_replaces": 0.68, "nearest_neighbours": [{"element": "B", "count": 2, "mean_charge": 0.55, "in_the_perfect_crystal": 0.68}, {"element": "P", "count": 4, "mean_charge": -0.76, "in_the_perfect_crystal": -0.68}]}}}, "second_code": {"method": "Our DFT code repeated the stable states in r²SCAN as single points on VASP's structures and spins, with its own PAW files and its own energies of the elements. It then searched each for a lower electronic state, with the spin free and the atoms held. The structures, the band edges, any change in a larger supercell and any hydrogen-like estimate are taken from the first calculation, so those aren't checked.", "levels_above_valence_band": {"(+2/+1)": {"VASP_eV": 0.09, "dft_eV": 0.11, "difference_as_percent_of_the_gap": 1.1}, "(−1/−2)": {"VASP_eV": 1.62, "dft_eV": 1.58, "difference_as_percent_of_the_gap": -2.2}}, "search_by_charge": {"+2": "It found no state more than 0.05 eV lower.", "+1": "It found no state more than 0.05 eV lower.", "0": "It found no state more than 0.05 eV lower.", "−1": "It found no state more than 0.05 eV lower.", "−2": "It found no state more than 0.05 eV lower."}}, "g0w0": {"method": "Our DFT code ran G₀W₀ from r²SCAN, without spin–orbit coupling, on the host's own cell, with a k-mesh of 5×5×5, and on the defect's closed shells, with the supercell's 54 sites and one k-point. A closed shell's quasiparticle gives the level with the atoms held, and our own code corrects that for the cell's size, taking its charge as a point. VASP's energy of the relaxation that follows is added where an electron leaves, and subtracted where one arrives. A level that takes several electrons at once is the mean of its steps. These levels weren't converged in the cell's size or checked against measurements, and a d or f level can depend strongly on the functional from which G₀W₀ starts.", "host's_gap_eV": 2.15, "levels": {"(+2/+1)": {"r²SCAN's_level_as_percent_of_HSE06's_gap": 4, "G₀W₀'s_level_above_its_valence_band_eV": -0.01, "as_percent_of_its_gap": -1, "steps": [{"from_charge": 2, "to_charge": 1, "G₀W₀'s_level_with_the_atoms_held_eV": 0.2, "r²SCAN's_relaxation_energy_eV": 0.05, "further_fall_to_the_orientation_as_found_eV": 0.1, "note": "That relaxation is to the final state as relaxed again from its copy nearest the initial structure. The further fall is probably an artefact of this supercell and its k-point. It enters the level as a relaxation does, since the larger supercell's change counts from the orientation as found.", "change_in_a_larger_supercell_eV": -0.07}]}, "(−1/−2)": {"r²SCAN's_level_as_percent_of_HSE06's_gap": 83, "G₀W₀'s_level_above_its_valence_band_eV": 1.7, "as_percent_of_its_gap": 79, "steps": [{"from_charge": -2, "to_charge": -1, "G₀W₀'s_level_with_the_atoms_held_eV": 1.76, "r²SCAN's_relaxation_energy_eV": 0.26, "change_in_a_larger_supercell_eV": -0.32}]}}}}, "HSE06": {"method": {"name": "HSE06 supercell at one k-point, with the atoms relaxed from where r²SCAN left them after a search in PBEsol, and corrected for its size, with r²SCAN's changes of energy in a larger supercell of 128 atoms at four k-points", "program": "Our DFT code, after the semilocal runs in VASP 6.6.1, with our own scripts for the search, the relaxations and the size correction", "known_error": "As it's run here, against 18 measured levels of s and p elements on a site (13 in Si or Ge), this method was 0.08 eV off on average, or 9% of the gap (36% at worst), and mostly too high, where guessing mid-gap is 32% off. That passed our mark. The tests of the method as it's run here weren't blind: the calculation, and our rules for which values count, were refined after results on those cases had been seen, though nothing was fitted to them."}, "values": {"host_band_gap_eV": 1.96, "stable_charges": null, "transition_levels": [{"charges": "+1/0", "above_valence_band_eV": null, "below_conduction_band_eV": null}, {"charges": "0/-1", "above_valence_band_eV": null, "below_conduction_band_eV": null}, {"charges": "-1/-2", "above_valence_band_eV": 1.45, "below_conduction_band_eV": 0.51}]}}, "DD-RSH-CAM": {"method": {"name": "DD-RSH-CAM supercell at one k-point, with the atoms relaxed from where r²SCAN left them after a search in PBEsol, and corrected for its size, with r²SCAN's changes of energy in a larger supercell of 128 atoms at four k-points", "program": "Our DFT code, after the semilocal runs in VASP 6.6.1, with our own scripts for the search, the relaxations and the size correction", "known_error": "As it's run here, against 16 measured levels of s and p elements on a site (13 in Si or Ge), this method was 0.10 eV off on average, or 10% of the gap (42% at worst), and mostly too high, where guessing mid-gap is 31% off. That passed our mark. It gave no value for 2 more. The tests of the method as it's run here weren't blind: the calculation, and our rules for which values count, were refined after results on those cases had been seen, though nothing was fitted to them."}, "values": {"host_band_gap_eV": 1.95, "stable_charges": null, "transition_levels": [{"charges": "+2/+1", "above_valence_band_eV": 0.04, "below_conduction_band_eV": 1.91}, {"charges": "+1/0", "above_valence_band_eV": null, "below_conduction_band_eV": null}, {"charges": "0/-1", "above_valence_band_eV": null, "below_conduction_band_eV": null}, {"charges": "-1/-2", "above_valence_band_eV": 1.48, "below_conduction_band_eV": 0.47}]}}}, "explaining_quantities": {"about": "These are for the first supercell, and the charges that came out stable, except those whose energy is only an estimate. Each functional relaxes from the last one's structure, and stops once it's predicted to gain under 8 meV more (16 in r²SCAN, after its first step), so distances may be a few hundredths of an Å off its own minimum, or still the last one's. One k-point can split bonds that should be equal, by as much as 6% for a soft centre in a narrow gap, and so a splitting of that size doesn't show a real distortion. A guest's move off its site may be false too. Orbitals are Kohn–Sham ones at the supercell's one k-point, which misses the band edges, and count from that functional's own valence-band top with no correction for the cell's charge, so they aren't transition levels. The nearest atoms needn't all be bonded.", "host_band_edges_on_r²SCAN's_structure_with_the_mean_potentials_aligned": {"r²SCAN": {"valence_band_top_eV": 0.0, "conduction_band_bottom_eV": 1.44}, "HSE06": {"valence_band_top_eV": -0.38, "conduction_band_bottom_eV": 1.58}}, "host_static_permittivity_in_r²SCAN_principal_values": [8.8, 8.8, 8.8], "r²SCAN": {"moments_and_shares": "within VASP's atomic spheres", "nearest_atoms_of_the_replaced_atom_Å": {"P": [1.96, 1.96, 1.97, 1.97]}, "by_charge": {"+2": {"is_settled": false, "no_atom_moved_in_this_functional": true, "nearest_atoms_Å": {"P": [2.35, 2.37, 2.4, 2.67], "B": [2.64, 2.68, 2.72]}, "guest_off_its_site_Å": 0.75, "largest_move_of_a_host_atom_Å": 0.62, "the_cell's_moment_μB": 0, "highest_filled_orbital": {"percent_on_the_guest": 2}, "lowest_empty_orbital": {"eV": 0.52, "percent_on_the_guest": 2}}, "+1": {"is_settled": false, "nearest_atoms_Å": {"P": [2.29, 2.29, 2.51, 2.52], "B": [2.78, 2.79, 2.81, 2.81]}, "guest_off_its_site_Å": 0.72, "largest_move_of_a_host_atom_Å": 0.65, "the_cell's_moment_μB": 1, "moment_on_the_guest_μB": 0.01, "highest_filled_orbital": {"eV": 0.13, "percent_on_the_guest": 2}, "lowest_empty_orbital": {"eV": 0.56, "percent_on_the_guest": 2}}, "0": {"is_settled": false, "nearest_atoms_Å": {"P": [2.3, 2.3, 2.49, 2.5], "B": [2.76, 2.77, 2.78, 2.79]}, "guest_off_its_site_Å": 0.76, "largest_move_of_a_host_atom_Å": 0.67, "the_cell's_moment_μB": 0, "highest_filled_orbital": {"eV": 0.44, "percent_on_the_guest": 2}, "lowest_empty_orbital": {"eV": 1.09, "percent_on_the_guest": 2}}, "-1": {"is_settled": false, "nearest_atoms_Å": {"P": [2.29, 2.32, 2.48, 2.48], "B": [2.72, 2.73]}, "guest_off_its_site_Å": 0.74, "largest_move_of_a_host_atom_Å": 0.81, "the_cell's_moment_μB": 1, "moment_on_the_guest_μB": 0.01, "highest_filled_orbital": {"eV": 0.71, "percent_on_the_guest": 2}, "lowest_empty_orbital": {"eV": 1.27, "percent_on_the_guest": 3}}, "-2": {"is_settled": false, "nearest_atoms_Å": {"P": [2.24, 2.39, 2.39, 2.41], "B": [2.73, 2.73, 2.77]}, "guest_off_its_site_Å": 0.68, "largest_move_of_a_host_atom_Å": 0.97, "the_cell's_moment_μB": 0, "highest_filled_orbital": {"eV": 0.77, "percent_on_the_guest": 2}, "lowest_empty_orbital": {"eV": 2.1, "percent_on_the_guest": 0}}}}, "HSE06": {"moments_and_shares": "Hirshfeld's and Voronoi's, in our DFT code", "nearest_atoms_of_the_replaced_atom_Å": {"P": [1.96, 1.96, 1.97, 1.97]}, "by_charge": {"+1": {"is_settled": false, "nearest_atoms_Å": {"P": [2.31, 2.31, 2.51, 2.52], "B": [2.79, 2.8, 2.82, 2.82]}, "guest_off_its_site_Å": 0.71, "largest_move_of_a_host_atom_Å": 0.66, "the_cell's_moment_μB": 1, "moment_on_the_guest_μB": 0.04, "highest_filled_orbital": {"eV": 0.22, "percent_on_the_guest": 5}, "lowest_empty_orbital": {"eV": 1.03, "percent_on_the_guest": 5}}, "0": {"is_settled": false, "nearest_atoms_Å": {"P": [2.31, 2.31, 2.49, 2.49], "B": [2.77, 2.78, 2.78, 2.79]}, "guest_off_its_site_Å": 0.75, "largest_move_of_a_host_atom_Å": 0.69, "the_cell's_moment_μB": 0, "highest_filled_orbital": {"eV": 0.47, "percent_on_the_guest": 5}, "lowest_empty_orbital": {"eV": 1.59, "percent_on_the_guest": 3}}, "-1": {"is_settled": false, "no_atom_moved_in_this_functional": true, "nearest_atoms_Å": {"P": [2.29, 2.32, 2.48, 2.48], "B": [2.72, 2.73]}, "guest_off_its_site_Å": 0.74, "largest_move_of_a_host_atom_Å": 0.81, "the_cell's_moment_μB": 1, "moment_on_the_guest_μB": 0.03, "highest_filled_orbital": {"eV": 0.75, "percent_on_the_guest": 3}, "lowest_empty_orbital": {"eV": 1.72, "percent_on_the_guest": 4}}, "-2": {"is_settled": false, "nearest_atoms_Å": {"P": [2.26, 2.38, 2.39, 2.4], "B": [2.74, 2.75, 2.78]}, "guest_off_its_site_Å": 0.67, "largest_move_of_a_host_atom_Å": 0.97, "the_cell's_moment_μB": 0, "highest_filled_orbital": {"eV": 0.75, "percent_on_the_guest": 6}, "lowest_empty_orbital": {"eV": 2.64, "percent_on_the_guest": 0}}}}, "DD-RSH-CAM": {"moments_and_shares": "Hirshfeld's and Voronoi's, in our DFT code", "nearest_atoms_of_the_replaced_atom_Å": {"P": [1.96, 1.96, 1.97, 1.97]}, "by_charge": {"+2": {"is_settled": false, "nearest_atoms_Å": {"P": [2.34, 2.37, 2.39, 2.66], "B": [2.64, 2.68, 2.72]}, "guest_off_its_site_Å": 0.75, "largest_move_of_a_host_atom_Å": 0.59, "the_cell's_moment_μB": 0, "highest_filled_orbital": {"percent_on_the_guest": 6}, "lowest_empty_orbital": {"eV": 1.11, "percent_on_the_guest": 4}}, "+1": {"is_settled": false, "nearest_atoms_Å": {"P": [2.31, 2.31, 2.5, 2.51], "B": [2.79, 2.8, 2.82, 2.82]}, "guest_off_its_site_Å": 0.71, "largest_move_of_a_host_atom_Å": 0.66, "the_cell's_moment_μB": 1, "moment_on_the_guest_μB": 0.04, "highest_filled_orbital": {"percent_on_the_guest": 5}, "lowest_empty_orbital": {"eV": 1.12, "percent_on_the_guest": 5}}, "0": {"is_settled": false, "nearest_atoms_Å": {"P": [2.31, 2.31, 2.48, 2.49], "B": [2.77, 2.78, 2.78, 2.79]}, "guest_off_its_site_Å": 0.75, "largest_move_of_a_host_atom_Å": 0.69, "the_cell's_moment_μB": 0, "highest_filled_orbital": {"eV": 0.45, "percent_on_the_guest": 5}, "lowest_empty_orbital": {"eV": 1.68, "percent_on_the_guest": 3}}, "-1": {"is_settled": false, "no_atom_moved_in_this_functional": true, "nearest_atoms_Å": {"P": [2.29, 2.32, 2.48, 2.48], "B": [2.72, 2.73]}, "guest_off_its_site_Å": 0.74, "largest_move_of_a_host_atom_Å": 0.81, "the_cell's_moment_μB": 1, "moment_on_the_guest_μB": 0.03, "highest_filled_orbital": {"eV": 0.74, "percent_on_the_guest": 3}, "lowest_empty_orbital": {"eV": 1.79, "percent_on_the_guest": 4}}, "-2": {"is_settled": false, "nearest_atoms_Å": {"P": [2.26, 2.38, 2.38, 2.4], "B": [2.73, 2.74, 2.77]}, "guest_off_its_site_Å": 0.68, "largest_move_of_a_host_atom_Å": 0.98, "the_cell's_moment_μB": 0, "highest_filled_orbital": {"eV": 0.74, "percent_on_the_guest": 6}, "lowest_empty_orbital": {"eV": 2.63, "percent_on_the_guest": 0}}}}}, "structure": {"host": {"relaxed_in": "r²SCAN", "relaxed_by": "our DFT code", "cell": {"a": 4.536}, "sites": [["B", "4a", 0, 0, 0], ["P", "4c", 0.25, 0.25, 0.25]], "starting_structure": "a measured one from the Crystallography Open Database"}, "defect_in_r²SCAN": {"supercell_vectors_Å": [[-6.804, 0.0, 6.804], [0.0, 6.804, 6.804], [-6.804, 6.804, 0.0]], "the_16_nearest_atoms_from_the_guest_by_charge_Å": {"+2, not settled": [["P", -1.04, 0.94, -1.89], ["P", 1.92, 0.87, 1.09], ["P", -0.92, -1.96, 1.04], ["B", -1.89, 1.8, -0.38], ["P", 1.53, -1.61, -1.47], ["B", 0.44, 1.78, 1.94], ["B", -1.85, -0.51, 1.93], ["P", -0.69, 2.89, 0.76], ["P", -2.97, 0.62, 0.76], ["P", -0.69, 0.61, 3.05], ["B", 0.47, 1.76, -2.65], ["B", 2.73, 1.76, -0.38], ["B", -1.85, -0.59, -2.65], ["B", -1.84, -2.81, -0.39], ["B", 2.73, -0.58, 1.94], ["B", 0.48, -2.8, 1.94]], "+1, not settled": [["P", 1.56, 1.52, 0.7], ["P", -1.52, -1.56, 0.7], ["P", -1.14, 1.14, -1.92], ["P", 1.16, -1.16, -1.91], ["B", -2.3, -0.03, 1.57], ["B", 0.04, 2.3, 1.57], ["B", 2.33, 0.0, 1.57], ["B", 0.0, -2.33, 1.57], ["P", -1.1, 1.1, 2.65], ["P", 1.13, -1.13, 2.65], ["B", -2.23, 2.24, -0.73], ["B", 2.27, -2.27, -0.73], ["B", -2.28, -2.31, -0.82], ["B", 2.32, 2.28, -0.82], ["P", -3.39, 1.11, 0.39], ["P", -1.1, 3.39, 0.4]], "0, not settled": [["P", -1.55, -1.57, 0.64], ["P", 1.57, 1.55, 0.62], ["P", -1.12, 1.14, -1.91], ["P", 1.16, -1.14, -1.9], ["B", -2.31, -0.02, 1.51], ["B", 0.04, 2.32, 1.51], ["B", 0.0, -2.33, 1.51], ["B", 2.34, 0.01, 1.51], ["P", -1.09, 1.11, 2.58], ["P", 1.13, -1.12, 2.58], ["B", -2.24, 2.26, -0.8], ["B", 2.28, -2.27, -0.8], ["B", -2.28, -2.3, -0.9], ["B", 2.32, 2.29, -0.9], ["P", -3.39, 1.13, 0.34], ["P", -1.11, 3.4, 0.34]], "-1, not settled": [["P", -1.5, -1.52, 0.82], ["P", 1.58, 1.57, 0.64], ["P", -1.03, 1.26, -1.87], ["P", 1.27, -1.04, -1.86], ["B", -2.2, 0.12, 1.59], ["B", 0.13, -2.21, 1.59], ["B", 0.13, 2.42, 1.57], ["B", 2.44, 0.11, 1.57], ["P", -1.0, 1.24, 2.66], ["P", 1.25, -1.01, 2.66], ["B", -2.16, -2.18, -0.82], ["B", -2.14, 2.38, -0.75], ["B", 2.39, -2.16, -0.75], ["P", -3.27, 1.24, 0.4], ["B", 2.44, 2.42, -0.78], ["P", 1.26, -3.29, 0.4]], "-2, not settled": [["P", -1.25, -1.32, 1.31], ["P", 1.62, 1.56, 0.8], ["P", -0.77, 1.58, -1.62], ["P", 1.61, -0.81, -1.59], ["B", -1.87, 0.4, 1.94], ["B", -1.88, -1.94, -0.41], ["B", 0.46, -1.93, 1.93], ["B", -1.84, 2.64, -0.42], ["B", -1.85, 0.4, -2.67], ["B", 0.46, 2.65, 1.9], ["B", 0.46, -1.91, -2.66], ["B", 2.7, -1.9, -0.42], ["B", 2.71, 0.4, 1.9], ["P", -2.96, 1.5, 0.74], ["P", -2.96, -0.75, -1.53], ["P", -0.69, 1.51, 3.0]]}}}, "notes": {"on all the methods": ["Charges from +4 to −2 were calculated, in a supercell of 54 atoms whose images lie 9.6 Å apart. There, at one mean-value k-point, away from Γ, VASP relaxed 98 defect structures with PBEsol, and then, with r²SCAN, the best at each charge that the defect held. A relaxation stops, often at its first step in the second functional, once it is predicted to gain under 4 meV more in the first or 8 meV in the second (16 after its first step), and that gain is counted. One that runs out of steps may have up to 50 meV left. The size correction (after Kumagai and Oba) uses a static permittivity of 8.8. Of the structures in PBEsol, 60 began from random distortions, at charges of +2, +1, 0, −1 and −2. Where PBEsol left other forms near the best there, the lowest few were relaxed in r²SCAN too. Last, nine in PBEsol began from the best structure of a nearby charge. That stage, with its finds carried to nearby charges, lowered the first supercell's own state by 0.13 eV at +2. Since the first supercell's size can decide between close structures, six more of them, at charges of +2 and +1, were relaxed in r²SCAN in a larger one too. No clearly lower state came of that.", "Only the nearest neighbours are listed, so longer bonds may be left out.", "Every value leaves out spin–orbit coupling, which in r²SCAN hardly changes the host's gap.", "The host was relaxed with its symmetry kept. On a coarser k-mesh that both codes took, VASP's gap with the supercell's PAW files differs from our DFT code's in HSE06 by −0.009 eV (−0.5%), and in DD-RSH-CAM by +0.012 eV (+0.6%).", "DD-RSH-CAM's share of exact exchange comes from the electronic permittivity in r²SCAN, and wasn't made self-consistent. Fitted to the screening in the random-phase approximation on r²SCAN's bands, its inverse range is 1.42 Å⁻¹.", "The search can still miss a lower structure. In 91 settled defects of a random sample, twelve further random starting structures at each charge that they held lowered the least energy at some Fermi level by over 0.1 eV in 11, in r²SCAN's first supercell. The median of those falls was 0.4 eV (17% of the gap), and the largest 1.9 eV. Counting unstable charges too, 27 of 424 states fell by over 0.1 eV. This record's values include no such further random structures.", "At a charge of +2, the stage with random starts replaced the search's earlier state, for a gain of under 0.5 eV. That earlier state may not have gone on to any larger supercell or hybrid, where it could be the lower. ", "To scale any error here, 0.1 eV is 5.1% of this crystal's gap in HSE06. The tests and other runs of ours that the methods' notes cite mostly used earlier builds of the programs."], "on r²SCAN": ["Aligned by the mean electrostatic potential, HSE06's valence-band top lies 0.38 eV below r²SCAN's, and its conduction-band bottom 0.14 eV above r²SCAN's, whose gap is 1.44 eV with the supercell's settings. Unless it is said below, a deep level stays put while those edges move, so its depth changes by that edge's shift.", "With r²SCAN, VASP also relaxed the states that are stable or nearly so in a larger supercell, of 128 atoms whose images lie 12.8 Å apart, and corrected them likewise. That changed their energies by +0.37 eV at +2, +0.31 eV at +1, +0.04 eV at −1 and −0.28 eV at −2. In that cell they and the perfect crystal were last relaxed with four k-points in place of one, which by itself changed their energies by up to 0.08 eV. One more state was run in that cell, but at a charge of 0, a filled level lies too near an empty one there to be sure that it holds its electrons, so its energy is less sure. The results include those changes, while the structures and the relaxation that follows a capture are the first cell's. Any other charge takes the change of the nearest one that was repeated. Counting from the valence-band top, the first cell alone gave (+2/+1) at 0.15 eV; (+1/0) at 0.68 eV; (0/−1) at 1.44 eV; (−1/−2) at 1.95 eV. Not all of that is settled. A still larger cell might move (+1/0), (0/−1), (−1/−2) and the formation energy by up to as much again, either way.", "At a charge of −2, it has 4 P at 2.24 to 2.41 Å and 2 B at 2.73 Å, where B had 4 P at 1.96 Å, and lies 0.7 Å off the site, and one P atom has moved 1.0 Å away from the defect's site, and two P have formed a bond of 2.51 Å. At a charge of −1, with one unpaired electron and 43% of the atoms' spin on two P, it has 4 P at 2.29 to 2.48 Å and 2 B at 2.72 Å, where B had 4 P at 1.96 Å, and lies 0.7 Å off the site, and one P atom has moved 0.8 Å away from the defect's site, and two P have formed a bond of 2.51 Å. At a charge of 0, it has 4 P at 2.30 to 2.50 Å and 4 B at 2.76 to 2.79 Å, where B had 4 P at 1.96 Å, and lies 0.8 Å off the site. At a charge of +1, with one unpaired electron and 60% of the atoms' spin on four P, it has 4 P at 2.29 to 2.52 Å and 2 B at 2.78 Å, where B had 4 P at 1.96 Å, and lies 0.7 Å off the site. At a charge of +2, it has 4 P at 2.35 to 2.67 Å and 3 B at 2.64 to 2.72 Å, where B had 4 P at 1.96 Å, and lies 0.8 Å off the site.", "The following capture's numbers are only for information, and aren't settled, since the energy of one of its two charges isn't. At a charge of −1 the defect can capture a hole from the valence-band top, which frees 1.30 eV. The atoms then move, by 1.7 amu^½ Å in mass-weighted distance, and give 0.16 eV to phonons, so the emission peaks at 1.14 eV. By the forces that set off that motion, the phonons' mean energy is 56 meV, and so the Huang–Rhys factor is 3.0. That makes the band 0.23 eV wide at half its height in the cold, and 0.25 eV at 300 K. The two states' parabolas cross 2.0 eV up, which is the classical barrier to capture without light. Any error in HSE06's gap passes into these energies.", "That near the valence-band top, and at so high a charge, (+2/+1) may not lie in the gap at all, given the error of the correction for the cell's size.", "At a charge of 0 the larger supercell gave no usable energy for its lowest state, so that charge's energy and levels aren't settled. That charge may be the lowest in mid-gap, so the energy there isn't settled.", "These numbers aren't settled, and are only for information. The charges that came out stable are +2, +1, 0, −1 and −2. With the Fermi level at the valence-band top, the formation energy came out at 8.64 eV at a charge of +4, 7.50 eV at +3 and 6.71 eV at 0. Counted from the valence-band top, the runs put the level (+1/0) at 0.54 eV and the level (0/−1) at 1.30 eV. In mid-gap the formation energy came out at 6.71 eV.", "The supercell's shape and volume were held, and the strain around this Na reaches its images, so the formation energies may be too high or too low.", "The level (+2/+1) lies inside r²SCAN's own valence band, and would leave the gap if it moved with that edge to HSE06's.", "The chemical potentials rest on energies at 0 K in r²SCAN, by our DFT code, of the elements, the host and any competing phases, each relaxed within its symmetry and searched for lower magnetic states in small cells. Those phases were picked from lists of known and predicted crystals by earlier calculations and learned potentials' estimates, so one may have been missed. Unmeasured cells that seem to be only the host with a little of the guest weren't counted.", "The formation energy depends only on the difference between the two chemical potentials, and other pairs may give the same.", "This Na has no valence electron left to give once the defect's charge is −2, so at 0 and +2 the further holes are on the host's atoms."], "on HSE06": ["Our DFT code then relaxed the perfect cell and eight of the defect's structures in HSE06, on the same lattice. The perfect cell's atoms hardly moved. The valence-band top is the perfect cell's highest level, moved by HSE06's step from its k-point to the true top, and the gap of 2.0 eV is HSE06's by our DFT code.", "The study in r²SCAN has these doubts. At a charge of 0 the larger supercell gave no usable energy for its lowest state, so that charge's energy and levels aren't settled. That charge may be the lowest in mid-gap, so the energy there isn't settled. The hybrid started only from its structures, so a level beside a charge of 0 isn't settled here either.", "At each structure's end our DFT code searched for a lower electronic state, with the net spin free. The atoms were held in that search, so it can miss a state that is lower only once they have moved. For the states that count it found none more than 0.03 eV lower.", "With r²SCAN, VASP also relaxed the states that are stable or nearly so in a larger supercell, of 128 atoms whose images lie 12.8 Å apart, and corrected them likewise. That changed their energies by +0.37 eV at +2, +0.31 eV at +1, +0.04 eV at −1 and −0.28 eV at −2. In that cell they and the perfect crystal were last relaxed with four k-points in place of one, which by itself changed their energies by up to 0.08 eV. One more state was run in that cell, but at a charge of 0, a filled level lies too near an empty one there to be sure that it holds its electrons, so its energy is less sure. HSE06 wasn't run in that cell, and its energies at those charges are given the same changes. A still larger cell might move a level by up to as much again, either way. Any other charge takes the change of the nearest one that was repeated.", "As the Fermi level rises through the gap, the defect's charge seems to go from +1 to 0, then −1, then −2. (+1/0) isn't settled, and came out 0.41 eV above the valence-band top and 1.55 eV below the conduction-band bottom. (0/−1) isn't settled, and came out 1.21 eV above the valence-band top and 0.75 eV below the conduction-band bottom. (−1/−2) lies 1.45 eV above the valence-band top and 0.51 eV below the conduction-band bottom.", "Counting from the valence-band top, the study from r²SCAN's energies, in the same gap, has (+2/+1) at 0.08 eV; (+1/0) at 0.54 eV; (0/−1) at 1.30 eV; (−1/−2) at 1.62 eV. Not all of that study's levels are settled.", "At a charge of −2, it has 4 P at 2.26 to 2.40 Å and 2 B at 2.74 Å, where B had 4 P at 1.96 Å, and lies 0.7 Å off the site, and one P atom has moved 1.0 Å away from the defect's site, and two P have formed a bond of 2.52 Å. At a charge of −1, with one unpaired electron and 37% of the atoms' spin on two P, it has 4 P at 2.29 to 2.48 Å and 2 B at 2.72 Å, where B had 4 P at 1.96 Å, and lies 0.7 Å off the site, and one P atom has moved 0.8 Å away from the defect's site, and two P have formed a bond of 2.51 Å. At a charge of 0, it has 4 P at 2.31 to 2.49 Å and 4 B at 2.77 to 2.79 Å, where B had 4 P at 1.96 Å, and lies 0.8 Å off the site. At a charge of +1, with one unpaired electron and 52% of the atoms' spin on four P, it has 4 P at 2.31 to 2.52 Å and 2 B at 2.79 Å, where B had 4 P at 1.96 Å, and lies 0.7 Å off the site.", "At a charge of +2 it can rearrange, but the best such structure that was found misses being stable by 0.02 eV where it comes nearest: it has 4 P at 2.34 to 2.66 Å and 3 B at 2.65 to 2.72 Å, where B had 4 P at 1.96 Å, and lies 0.7 Å off the site.", "The defect's own relaxation in HSE06 gained 0.02 eV at +4, 0.01 eV at +3, 0.01 eV at +2, 0.00 eV at +1, 0.01 eV at 0, 0.00 eV at −1 and 0.00 eV at −2.", "The following capture's numbers are only for information, and aren't settled, since its level isn't. At a charge of −1 the defect can capture a hole from the valence-band top, which frees 1.21 eV. The atoms then move, by 1.7 amu^½ Å in mass-weighted distance, and give 0.21 eV to phonons, so the emission peaks at 1.00 eV. By the forces that set off that motion, the phonons' mean energy is 55 meV, and so the Huang–Rhys factor is 3.7. That makes the band 0.25 eV wide at half its height in the cold, and 0.28 eV at 300 K. The two states' parabolas cross 1.2 eV up, which is the classical barrier to capture without light. Any error in HSE06's gap passes into these energies.", "This Na has no valence electron left to give once the defect's charge is −2, so at 0 the further holes are on the host's atoms."], "on DD-RSH-CAM": ["Our DFT code then relaxed the perfect cell and eight of the defect's structures in DD-RSH-CAM, on the same lattice. The perfect cell's atoms hardly moved. The valence-band top is the perfect cell's highest level, moved by DD-RSH-CAM's step from its k-point to the true top, and the gap of 2.0 eV is DD-RSH-CAM's by our DFT code. DD-RSH-CAM's share of exact exchange falls from 100% at short range to 11% at long range, which is the inverse of the crystal's electronic permittivity, and is half way between at 0.3 Å.", "The study in r²SCAN has these doubts. At a charge of 0 the larger supercell gave no usable energy for its lowest state, so that charge's energy and levels aren't settled. That charge may be the lowest in mid-gap, so the energy there isn't settled. The hybrid started only from its structures, so a level beside a charge of 0 isn't settled here either.", "At each structure's end our DFT code searched for a lower electronic state, with the net spin free. The atoms were held in that search, so it can miss a state that is lower only once they have moved. For the states that count it found none more than 0.03 eV lower.", "With r²SCAN, VASP also relaxed the states that are stable or nearly so in a larger supercell, of 128 atoms whose images lie 12.8 Å apart, and corrected them likewise. That changed their energies by +0.37 eV at +2, +0.31 eV at +1, +0.04 eV at −1 and −0.28 eV at −2. In that cell they and the perfect crystal were last relaxed with four k-points in place of one, which by itself changed their energies by up to 0.08 eV. One more state was run in that cell, but at a charge of 0, a filled level lies too near an empty one there to be sure that it holds its electrons, so its energy is less sure. DD-RSH-CAM wasn't run in that cell, and its energies at those charges are given the same changes. A still larger cell might move a level by up to as much again, either way. Any other charge takes the change of the nearest one that was repeated.", "As the Fermi level rises through the gap, the defect's charge seems to go from +2 to +1, then 0, then −1, then −2. (+2/+1) lies 0.04 eV above the valence-band top and 1.91 eV below the conduction-band bottom. (+1/0) isn't settled, and came out 0.45 eV above the valence-band top and 1.50 eV below the conduction-band bottom. (0/−1) isn't settled, and came out 1.25 eV above the valence-band top and 0.70 eV below the conduction-band bottom. (−1/−2) lies 1.48 eV above the valence-band top and 0.47 eV below the conduction-band bottom.", "Counting from the valence-band top, the study from r²SCAN's energies, in HSE06's gap of 2.0 eV, has (+2/+1) at 0.08 eV; (+1/0) at 0.54 eV; (0/−1) at 1.30 eV; (−1/−2) at 1.62 eV. That puts (+2/+1) 1.88 eV, (+1/0) 1.42 eV, (0/−1) 0.66 eV and (−1/−2) 0.34 eV below HSE06's conduction-band bottom. Not all of that study's levels are settled.", "At a charge of −2, it has 4 P at 2.26 to 2.40 Å and 2 B at 2.74 Å, where B had 4 P at 1.96 Å, and lies 0.7 Å off the site, and one P atom has moved 1.0 Å away from the defect's site, and two P have formed a bond of 2.52 Å. At a charge of −1, with one unpaired electron and 36% of the atoms' spin on two P, it has 4 P at 2.29 to 2.48 Å and 2 B at 2.72 Å, where B had 4 P at 1.96 Å, and lies 0.7 Å off the site, and one P atom has moved 0.8 Å away from the defect's site, and two P have formed a bond of 2.51 Å. At a charge of 0, it has 4 P at 2.31 to 2.49 Å and 4 B at 2.77 to 2.79 Å, where B had 4 P at 1.96 Å, and lies 0.8 Å off the site. At a charge of +1, with one unpaired electron and 51% of the atoms' spin on four P, it has 4 P at 2.31 to 2.51 Å and 2 B at 2.79 Å, where B had 4 P at 1.96 Å, and lies 0.7 Å off the site. At a charge of +2, it has 4 P at 2.34 to 2.66 Å and 3 B at 2.64 to 2.72 Å, where B had 4 P at 1.96 Å, and lies 0.7 Å off the site.", "The defect's own relaxation in DD-RSH-CAM gained 0.02 eV at +4, 0.01 eV at +3, 0.01 eV at +2, 0.00 eV at +1, 0.01 eV at 0, 0.00 eV at −1 and 0.00 eV at −2.", "The following capture's numbers are only for information, and aren't settled, since its level isn't. At a charge of −1 the defect can capture a hole from the valence-band top, which frees 1.25 eV. The atoms then move, by 1.7 amu^½ Å in mass-weighted distance, and give 0.19 eV to phonons, so the emission peaks at 1.05 eV. By the forces that set off that motion, the phonons' mean energy is 56 meV, and so the Huang–Rhys factor is 3.5. That makes the band 0.25 eV wide at half its height in the cold, and 0.28 eV at 300 K. The two states' parabolas cross 1.4 eV up, which is the classical barrier to capture without light. Any error in DD-RSH-CAM's gap passes into these energies.", "That near the valence-band top, and at so high a charge, (+2/+1) may not lie in the gap at all, given the error of the correction for the cell's size.", "This Na has no valence electron left to give once the defect's charge is −2, so at 0 and +2 the further holes are on the host's atoms."]}, "run_times": ["HSE06 single point, with a search for lower states, in our DFT code (54 atoms): 9 s on one H200.", "HSE06 relaxation, with a search for lower states, in our DFT code (54 atoms): 11 s on one H200.", "HSE06 band edges of the host in our DFT code (2 atoms): 4 s on 16 vCPUs (AMD EPYC).", "HSE06 relaxation, with a search for lower states, in our DFT code, 8 runs (54 atoms): 46 to 227 s each on 8 vCPUs (AMD EPYC, Intel Xeon).", "DD-RSH-CAM single point, with a search for lower states, in our DFT code (54 atoms): 12 s on one H200.", "DD-RSH-CAM relaxation, with a search for lower states, in our DFT code (54 atoms): 9 s on one H200.", "DD-RSH-CAM band edges of the host in our DFT code (2 atoms): 5 s on 16 vCPUs (AMD EPYC).", "DD-RSH-CAM relaxation, with a search for lower states, in our DFT code, 8 runs (54 atoms): 50 to 523 s each on 8 vCPUs (AMD EPYC, Intel Xeon).", "HSE06 single point, with a search for lower states, in our DFT code (54 atoms): 26 s on 8 vCPUs (AMD EPYC).", "DD-RSH-CAM single point, with a search for lower states, in our DFT code (54 atoms): 91 s on 8 vCPUs (Intel Xeon).", "HSE06 single point of a reference in our DFT code, 2 runs (1 to 12 atoms): 14 to 18 s each on 8 vCPUs (AMD EPYC).", "r²SCAN single point, with a search for lower states, in our DFT code, 6 runs (54 atoms): 19 to 35 s each on 8 vCPUs (AMD EPYC, Intel Xeon).", "r²SCAN single point of a reference in our DFT code, 2 runs (1 to 12 atoms): 3 to 6 s each on 8 vCPUs (AMD EPYC).", "G₀W₀ of the host in our DFT code (2 atoms): 12 s on 16 vCPUs (Intel Xeon).", "G₀W₀ of a doped supercell in our DFT code, 3 runs (54 atoms): 24 to 33 s each on 16 vCPUs (AMD EPYC, Intel Xeon)."]}